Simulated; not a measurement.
{"formula": "Ba3Hf2O7", "space_group": "I4/mmm", "property": "relaxed structure and formation energy", "method": {"name": "r²SCAN", "program": "dft", "known_error": "On oxides and halides in our tests, it missed measured formation enthalpies by 0.07 eV per atom and volumes by 1% on average. Its competing phases and elements may have used any of our builds. Put on one zero, their energies agreed within 0.13 meV per atom in nine of ten, but about one magnetic run in fifty ended in another state."}, "notes": ["A learned potential took the relaxation's first steps, and DFT finished it. No distortion of lower symmetry was looked for, except any that an order of spins or orbitals brings, so the crystal may be unstable against one.", "The values with spin–orbit coupling rest on a further run, with no atom moved. All the others leave it out.", "The hull is built from a list of measured and predicted phases of these elements, in the same method. Most of those were relaxed by a learned potential and then loosely by DFT, which in a few left the potential's cell as it was.", "In our tests the cohesive energies of 22 transition metals missed by 0.4 eV per atom on average, and a compound carries its elements' errors in proportion.", "A label such as Ba1 counts that element's sites, in the structure's order.", "The formation energy is relative to bcc Ba, hcp Hf and O₂ molecules.", "Our list of phases has no other structure of this formula, so none was compared.", "The relaxed crystal is itself among the listed phases, one from the Materials Project.", "The gap in r²SCAN is typically 20 to 30% too narrow, by our tests."], "values": {"formation_energy_eV_per_atom": -3.521, "energy_above_hull_meV_per_atom": 0, "cohesive_energy_eV_per_atom": 6.75, "band_gap_eV": 4.19, "gap_is_direct": false, "least_direct_gap_eV": 4.25, "density_g_per_cm3": 7.7, "volume_Å3_per_atom": 15.83, "magnetic_order": "none", "formation_energy_with_spin_orbit_eV_per_atom": -3.519, "band_gap_with_spin_orbit_eV": 4.15, "least_direct_gap_with_spin_orbit_eV": 4.18, "dimensions_of_bonding": 3, "is_polar": false, "nearest_neighbours_Å": {"Hf–O": 2.08, "Ba–O": 2.66}, "neighbours": {"Ba1": "12 O at 2.95 Å [BaO₁₂ cuboctahedron]", "Ba2": "9 O (1 at 2.66, 4 at 2.87 and 4 at 2.95 Å)", "Hf": "6 O (1 at 2.08, 4 at 2.09 and 1 at 2.11 Å) [HfO₆ octahedron]", "O1": "2 Hf at 2.11 Å (180° apart) and 4 Ba at 2.95 Å", "O2": "1 Hf at 2.08 Å and 5 Ba (1 at 2.66 and 4 at 2.95 Å)", "O3": "2 Hf at 2.09 Å (179° apart) and 4 Ba (2 at 2.87 and 2 at 2.95 Å)"}, "shortest_distances_of_other_pairs_Å": {"Ba–Hf": 3.54}, "lowest_mixture_of_other_formulas": [{"formula": "Ba4Hf3O10", "space_group": "I4/mmm", "share_of_atoms": 0.708, "formation_energy_eV_per_atom": -3.56, "structure_is_from": "the Materials Project"}, {"formula": "Ba2HfO4", "space_group": "I4/mmm", "share_of_atoms": 0.292, "formation_energy_eV_per_atom": -3.422, "structure_is_from": "the Materials Project"}], "energy_above_that_mixture_meV_per_atom": -1}, "structure": {"cell": {"a": 4.174, "c": 21.815}, "sites": [["Ba", "2a", 0, 0, 0], ["Ba", "4e", 0, 0, 0.1861], ["Hf", "4e", 0, 0, 0.4032], ["O", "2b", 0, 0, 0.5], ["O", "4e", 0, 0, 0.3078], ["O", "8g", 0, 0.5, 0.0958]], "relaxed_in": "r²SCAN", "before_relaxation": {"source": "a calculated one from the Materials Project", "space_group": "I4/mmm", "cell": {"a": 4.166, "c": 21.884}, "sites": [["Ba", "2a", 0, 0, 0], ["Ba", "4e", 0, 0, 0.1859], ["Hf", "4e", 0, 0, 0.4036], ["O", "2b", 0, 0, 0.5], ["O", "4e", 0, 0, 0.3089], ["O", "8g", 0, 0.5, 0.0956]]}}, "notes_on_the_results": {"notes": ["Through its 12 O, Ba1 shares faces with 6 Ba and 8 Hf, and corners with 12 Ba. Through its 9 O, Ba2 shares faces with 5 Ba and 4 Hf, edges with 4 Ba, and corners with 8 Ba and 1 Hf. Through its 6 O, Hf shares faces with 8 Ba, and corners with 1 Ba and 5 Hf (Hf–O–Hf 179 to 180°).", "No moments survive from a start with parallel spins.", "The band gap is indirect, from a point near k = (0.17, 0, 0) to Γ. At their nearest, the two edges' k-points lie 0.25 Å⁻¹ apart. The least direct gap lies at Γ. Here k is in the reciprocal axes of the conventional cell."]}, "run_times": {"relaxation_and_ground_state": ["The learned potential PET-MAD, first guess at the structure, which DFT may not use (12 atoms): 16 s on 4 vCPUs (AMD EPYC).", "r²SCAN single point, 3 runs (12 atoms): from 6 s (64 k-points, spin-polarised) to 11 s (243 k-points) on 4 vCPUs, summing to 23 s.", "r²SCAN relaxation (12 atoms, 64 k-points, 4 steps): 12 s on 4 vCPUs (Intel Xeon Platinum 8375C).", "r²SCAN single point with band energies, 2 runs (12 atoms, 64 k-points): 12 s (bands at 19 k-points) and 17 s (bands at 52 k-points) on 4 vCPUs (Intel Xeon).", "r²SCAN+SOC single point with band energies (12 atoms, 49 k-points, bands at 7 k-points): 31 s on 4 vCPUs (Intel Xeon Platinum 8259CL).", "Together these used 7.4 vCPU-minutes."]}}